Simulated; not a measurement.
{"material": "SrAu2Ge2", "space_group": "I4/mmm (139)", "method": "Plane-wave PAW DFT in our DFT code, on a perfect, fully ordered crystal, which may really be disordered, or stable only at another pressure or temperature. The main method, r²SCAN, relaxed it at 0 K within its space group, and searched its primitive cell for a lower electronic or magnetic state. Its Fermi surface is in r²SCAN, PBEsol, LAK (the meta-GGA of Lebeda, Aschebrock and Kümmel), HSE06 and r²SCAN with spin–orbit coupling, all from that structure and any moments, with no further search. Spin–orbit coupling is left out unless it's named. The interpolated bands were cut into sheets at a row of energies, for a thermal mean at 295 K, and Chambers's formula was summed over the electrons' semiclassical orbits on them, without magnetic breakdown. Except in any section on phonons, the scattering isn't calculated. Every state is assumed to have either the same mean free path λ or the same relaxation time, whose size then cancels from the weak-field Hall coefficient. In r²SCAN the sheets are the program's coarser ones, since the run with the usual ones failed. The Hall tensors for assumed scattering in r²SCAN, at 295 K, and any bands' parts of them, come instead from further runs, in which our own code summed the weak-field limit of Chambers's formula over the sheets' triangles, with no orbits. Those sheets were cut at the usual accuracy, though in r²SCAN without the program's optional refinement.", "definitions": "The Hall tensor R is that of E = (R B) × J, and is negative for electrons. Its mean is a third of its trace. The Hall density is 1/|eR|, from that mean, and counts the carriers only for a single round pocket. ρλ is the resistivity times an equal path, and its mean is that of the mean conductivity. The Hall mobility is the size of the mean R over the mean resistivity, so in an anisotropic metal it mixes directions. It's left out where the anisotropy is extreme, or puts it above the mobility for every choice of axes. The ballistic conductance is per area of the named plane. x lies along a, y in the plane of a and b, and z at right angles to both.", "tests": "Our tests, as shares of a Hall tensor's largest component (or of 0.5e-10 m³/C, if that is more), for assumed scattering: in the main method, finer meshes and sheets moved about 4,000 metals' tensors at 0 K by a median 0.3%, about one in 100 by over 10%, and the worst by 56%. Our own sum over the triangles stands in for the orbits where the usual sheets failed, where ρλ differs over tenfold between directions, or where the tensors at 0 and 295 K lie very far apart. In PBEsol, VASP with BoltzTraP2 repeated 131 cells of up to 8 atoms within a median 2.5% for equal paths and 5% for equal times, though a tenth were over about 20% off, and the worst 73%. The finer settings moved the mean transverse magnetoresistance at 100 T nm by a median 0.3% of itself and up to 20%, where it's over 0.001%. HSE06's k-mesh is twice as coarse as the others', and neither it nor the phonons' meshes were tested.", "lab_check": "Our Hall coefficients missed their lab check, which was fixed beforehand for equal paths. In 15 nonmagnetic compounds at room temperature, two of them silicides and none an aluminide, the main method's differed from the measured ones by a median 59%, with one sign wrong, and 5 of 14 elements' signs were wrong too. For equal times the compounds' differed by 57%, with no sign wrong. With the phonons' own scattering they differed by 39%, with no sign wrong, in the 14 that gave a value. Most of the measurements are of films or were read off figures, and three doubtful ones were left out. Other studies of three of our worst misses, which we looked for only afterwards, differ from those used by up to tenfold and lie nearer to ours, so these figures may overstate our errors up to twofold.", "series": ["Crystals in I4/mmm with 2 Ge, 1 Sr and 2 X in the primitive cell: Hall coefficients"], "doubts": ["Some of these results are doubtful; see the notes after them."], "with_the_phonons'_scattering": "Its phonons weren't calculated, so its stability is unchecked too.", "Hall_coefficient_at_295_K_for_assumed_scattering_1e-10_m3_C": {"r²SCAN": {"equal_mean_free_paths": {"field along a": 1.45, "field along c": -2.44, "mean": 0.154}, "equal_relaxation_times": {"field along a": 2.51, "field along c": -1.25, "mean": 1.26}}, "PBEsol": {"equal_mean_free_paths": {"field along a": 1.57, "field along c": -2.52, "mean": 0.208}, "equal_relaxation_times": {"field along a": 2.57, "field along c": -1.55, "mean": 1.2}}, "LAK": {"equal_mean_free_paths": {"field along a": 1.33, "field along c": -2.44, "mean": 0.074}, "equal_relaxation_times": {"field along a": 1.84, "field along c": -1.23, "mean": 0.817}}, "HSE06": {"equal_mean_free_paths": {"field along a": 1.41, "field along c": -1.13, "mean": 0.565}, "equal_relaxation_times": {"field along a": 1.86, "field along c": -0.668, "mean": 1.02}}, "r²SCAN with spin–orbit coupling": {"equal_mean_free_paths": {"field along a": 1.49, "field along c": -2.67, "mean": 0.106}, "equal_relaxation_times": {"field along a": 2.5, "field along c": -1.41, "mean": 1.2}}}, "its_mean_for_equal_paths": {"sign": "All 5 methods with a value have it positive, though they share that assumption.", "range_across_methods_1e-10_m3_C": 0.491, "as_percent_of_their_mean_size": 220.0}, "from_that_mean": {"HSE06": {"sign": "as of holes", "Hall_density_1e22_per_cm3": 11.1, "Hall_density_per_atom": 2.37, "Hall_mobility_for_each_nm_of_path_cm2_V_s": 0.387}}, "by_band_in_r²SCAN_for_equal_paths": {"about": "The bands near the Fermi level, upwards in energy, but for those with next to no part. Two that a screw axis sticks together on a face of the zone count as one.", "bands": [{"percent_of_the_conductivity": 9.3, "part_of_the_mean_Hall_coefficient_1e-10_m3_C": 0.717}, {"percent_of_the_conductivity": 51.7, "part_of_the_mean_Hall_coefficient_1e-10_m3_C": 0.759}, {"percent_of_the_conductivity": 39.0, "part_of_the_mean_Hall_coefficient_1e-10_m3_C": -1.32}]}, "magnetoresistance": {"about": "The rise of the resistivity in a field, in % and to no finer than 0.001, for equal paths. It depends only on the field times the path. A mean is over fields and currents along x, y and z. These values have no lab check.", "transverse_mean": {"r²SCAN": {"100 T nm": 1.2, "1000 T nm": 27.0}, "PBEsol": {"100 T nm": 1.1, "1000 T nm": 28.0}, "LAK": {"100 T nm": 1.1, "1000 T nm": 27.0}, "HSE06": {"100 T nm": 0.95, "1000 T nm": 24.0}, "r²SCAN with spin–orbit coupling": {"100 T nm": 0.94, "1000 T nm": 26.0}}, "longitudinal_mean": {"r²SCAN": {"100 T nm": 0.25, "1000 T nm": 7.5}, "PBEsol": {"100 T nm": 0.26, "1000 T nm": 7.6}, "LAK": {"100 T nm": 0.27, "1000 T nm": 7.8}, "HSE06": {"100 T nm": 0.22, "1000 T nm": 7.5}, "r²SCAN with spin–orbit coupling": {"100 T nm": 0.2, "1000 T nm": 7.1}}, "in_r²SCAN_at_100_T_nm": {"field along x": {"current along x": 0.28, "current along y": 0.63, "current along z": 2.5}, "field along y": {"current along x": 0.63, "current along y": 0.28, "current along z": 2.5}, "field along z": {"current along x": 0.41, "current along y": 0.41, "current along z": 0.2}}}, "Fermi_surface": {"r²SCAN": {"rho_lambda_1e-16_ohm_m2": {"along a": 17.1, "along c": 10.9, "mean": 14.4}, "mean_speed_1e5_m_s": 9.81, "ballistic_conductance_1e15_S_m2": {"(001)": 0.618, "(100)": 0.477, "(110)": 0.459, "(101)": 0.497, "(111)": 0.477}}, "PBEsol": {"rho_lambda_1e-16_ohm_m2": {"along a": 17.0, "along c": 11.2, "mean": 14.5}, "mean_speed_1e5_m_s": 9.23, "ballistic_conductance_1e15_S_m2": {"(001)": 0.605, "(100)": 0.477, "(110)": 0.46, "(101)": 0.497, "(111)": 0.478}}, "LAK": {"rho_lambda_1e-16_ohm_m2": {"along a": 16.9, "along c": 11.0, "mean": 14.3}, "mean_speed_1e5_m_s": 9.88, "ballistic_conductance_1e15_S_m2": {"(001)": 0.615, "(100)": 0.481, "(110)": 0.463, "(101)": 0.501, "(111)": 0.48}}, "HSE06": {"rho_lambda_1e-16_ohm_m2": {"along a": 17.6, "along c": 10.9, "mean": 14.6}, "mean_speed_1e5_m_s": 11.1, "ballistic_conductance_1e15_S_m2": {"(001)": 0.618, "(100)": 0.467, "(110)": 0.449, "(101)": 0.489, "(111)": 0.467}}, "r²SCAN with spin–orbit coupling": {"rho_lambda_1e-16_ohm_m2": {"along a": 17.0, "along c": 11.4, "mean": 14.6}, "mean_speed_1e5_m_s": 9.55, "ballistic_conductance_1e15_S_m2": {"(001)": 0.594, "(100)": 0.474, "(110)": 0.457, "(101)": 0.493, "(111)": 0.474}}}, "at_0_K": {"Hall_coefficient_1e-10_m3_C": {"r²SCAN": {"equal_mean_free_paths": {"field along a": 1.49, "field along c": -2.5, "mean": 0.161}, "equal_relaxation_times": {"field along a": 2.53, "field along c": -1.27, "mean": 1.26}}}, "largest_change_of_a_component_with_finer_meshes_and_sheets_in_r²SCAN": {"equal_mean_free_paths": {"1e-10_m3_C": 0.003, "percent_of_the_largest_component": 0.1}, "equal_relaxation_times": {"1e-10_m3_C": 0.001, "percent_of_the_largest_component": 0.0}}}, "copper_calculated_likewise": {"Hall_coefficient_at_295_K_1e-10_m3_C": {"with_the_phonons'_scattering": {"r²SCAN": -0.399, "PBEsol": -0.389, "RPBE": -0.477}, "equal_mean_free_paths": {"r²SCAN": -0.357, "PBEsol": -0.358, "LAK": -0.35, "HSE06": -0.375}, "equal_relaxation_times": {"r²SCAN": -0.452, "PBEsol": -0.453, "LAK": -0.444, "HSE06": -0.472}}, "transverse_magnetoresistance_at_100_T_nm_percent": {"r²SCAN": 0.027, "PBEsol": 0.027, "LAK": 0.027, "HSE06": 0.028}}, "structure_in_r²SCAN": {"conventional_cell": {"lengths_A": [4.5428, 4.5428, 10.3911], "angles_deg": [90.0, 90.0, 90.0]}, "primitive_vectors_A": [[-2.2714, 2.2714, 5.1956], [2.2714, -2.2714, 5.1956], [2.2714, 2.2714, -5.1956]], "fractional_sites": [["Sr", 0.0, 0.0, 0.0], ["Au", 0.75, 0.25, 0.5], ["Au", 0.25, 0.75, 0.5], ["Ge", 0.3792, 0.3792, 0.0], ["Ge", 0.6208, 0.6208, 0.0]]}, "notes_on_the_results": {"doubts": ["In HSE06 the program warned of a possible lower state, with a gap or unpaired spins, though true metals can get that warning too. None was searched for.", "In r²SCAN its bands' parts of the mean Hall coefficient for equal paths nearly cancel, so unequal scattering could change even its sign."]}, "run_times": ["r²SCAN relaxation of the crystal, with a search for lower electronic states, in our DFT code (5 atoms): 215 s on 32 vCPUs (AMD EPYC).", "Fermi sheets and their orbits in our DFT code, with no result as it ran out of memory: 291 s on 16 vCPUs (AMD EPYC 9R45).", "r²SCAN Fermi sheets at 295 K, with their orbits in a magnetic field, in our DFT code (5 atoms): 45 s on 16 vCPUs (AMD EPYC).", "r²SCAN Fermi sheets at 0 K, with their orbits in a magnetic field, in our DFT code, 2 runs (5 atoms): 43 to 95 s each on 16 vCPUs (AMD EPYC, Intel Xeon).", "PBEsol Fermi sheets at 295 K, with their orbits in a magnetic field, in our DFT code (5 atoms): 279 s on 16 vCPUs (Intel Xeon).", "LAK Fermi sheets at 295 K, with their orbits in a magnetic field, in our DFT code (5 atoms): 362 s on 16 vCPUs (AMD EPYC 9755).", "HSE06 Fermi sheets at 295 K, with their orbits in a magnetic field, in our DFT code (5 atoms): 166 s on 16 vCPUs (AMD EPYC).", "r²SCAN with spin–orbit coupling Fermi sheets at 295 K, with their orbits in a magnetic field, in our DFT code (5 atoms): 194 s on 16 vCPUs (Intel Xeon).", "r²SCAN Fermi sheets at 295 K, for the sum over their triangles, in our DFT code (5 atoms): 17 s on 16 vCPUs (AMD EPYC)."]}